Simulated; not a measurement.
{"formula": "Ti2FeB2", "space_group": "P4/mbm", "property": "electric field gradients and quadrupole couplings", "method": {"name": "r²SCAN", "program": "dft", "known_error": "In our tests on 74 crystals, none a known magnet or with a U, 83 quadrupole couplings lay typically 10% from the measured ones, but small ones can be far off, and in four salts with nearly degenerate d orbitals Fe's Mössbauer splittings were mostly 1.6 to 3 times too large."}, "notes": ["The gradients are for atoms at rest. Vzz is the tensor's principal value of largest size. A coupling is the size of eQVzz/h, for the isotope's tabulated quadrupole moment Q (Stone, IAEA, INDC(NDS)-0833, 2021).", "The remaining notes are on the crystal's structure and ground state.", "r²SCAN puts the magnetic metals Cr, Fe and Co too low in energy beside many of their compounds, so one that has been made can seem unstable, most of all where that element is among its competing phases.", "r²SCAN can give a metal moments that are too large, or that the real one lacks, and can choose the wrong order."], "caution": "Some of these results are doubtful; see the notes after them.", "values": {"sites": {"Ti": {"Vzz_1e21_V_per_m2": -2.5, "asymmetry": 0.2, "isotope": "49Ti", "quadrupole_coupling_size_MHz": 14.9, "highest_NQR_line_MHz": 3.18}, "Fe": {"Vzz_1e21_V_per_m2": 2.8, "asymmetry": 0.07}, "B": {"Vzz_1e21_V_per_m2": 0.14, "asymmetry": 0.39, "Vzz_axis": "at right angles to c", "isotope": "11B", "quadrupole_coupling_size_MHz": 0.137, "highest_NQR_line_MHz": 0.07}}}, "structure": {"cell": {"a": 5.678, "c": 3.18}, "sites": [["Ti", "4g", 0.18, 0.68, 0], ["Fe", "2b", 0, 0, 0.5], ["B", "4h", 0.3886, 0.8886, 0.5]], "relaxed_in": "r²SCAN", "starting_structure": "a calculated one from the Alexandria database"}, "ground_state": {"method": "r²SCAN", "program": "dft", "energy_above_hull_meV_per_atom": 16, "magnetic_order": "antiferromagnetic"}, "notes_on_the_results": {"notes": ["By Löwdin's projections, B's p orbital along the axis of Vzz holds 0.98 electrons, and the two across it 0.93 each on average. These counts move charge from anions to cations, so they compare only between sites with like neighbours, and to about 0.03 electron. In our tests an imbalance of under 0.2 electron followed the gradient poorly.", "At Ti and Fe, a coarser mesh of k-points may change the gradient by up to a quarter, or by 0.04 × 10²¹ V/m² where it is small.", "The gradients are those of the magnetic state, whose order, uneven filling of the orbitals or slight distortion can give a site a gradient or an asymmetry that the structure's symmetry forbids. Where it makes a site's atoms differ, the largest is given. Vzz runs from +0.132 to +0.139 at B. An NQR line leaves out the hyperfine field of that order, which would split it."]}, "run_times": {"this_property": ["r²SCAN single point with electric field gradients, 2 runs (20 atoms, spin-polarised): 36 s (396 k-points) and 63 s (980 k-points) on 16 vCPUs (AMD EPYC).", "r²SCAN single point (20 atoms, 396 k-points, spin-polarised): 44 s on 16 vCPUs (AMD EPYC).", "Together these used 38 vCPU-minutes."]}}